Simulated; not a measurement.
{"reaction": "[In(SH)3]2 → 2 In(SH)3", "what": "Splitting the dimer of tris(sulfanyl)indium, in the gas", "ligands": {"SH": "sulfanyl"}, "about": "Each species is calculated as one uncharged molecule in vacuum, in its lowest form found, whatever its form in a real solid, liquid or vapour. Molecules are chosen to fill series, and some have never been made.", "series": ["Splitting the dimer of M(SH)3, in the gas", "Splitting the dimer of InZ3, in the gas"], "method": {"program": "The DFT code, in Gaussian basis sets, with all electrons and scalar relativity (X2C).", "structures": "Shapes, conformers and spins were searched with the learned potential OrbMol-v2. The lowest few of each spin were then relaxed in PBE0-D3(BJ), which also gave the harmonic vibrations. That used x2c-TZVPPall on C and H, and the energies' basis on other atoms.", "energies": "Single points on those structures, each with a search for lower electronic states, in x2c-TZVPPall (quadruple zeta from K on) with added diffuse functions, and with no counterpoise correction. Open shells are unrestricted, and so is a singlet where that lowers it. Each species has the spin that is lowest in ωB97M-V, which is the main method. ωB97M(2) is a double hybrid.", "CCSD(T)": "On restricted Hartree–Fock orbitals, in x2c-TZVPPall, plus MP2's change on going to x2c-QZVPPall with added diffuse functions. Hf to Hg instead have cc-pwCVTZ-PP and cc-pwCVQZ-PP, with core potentials. The valence is correlated, with any shells just under it, and the rest is frozen. It isn't extrapolated to a complete basis.", "thermal_terms": "An ideal gas at 1 bar, of rigid rotors with PBE0-D3(BJ)'s unscaled harmonic vibrations. The entropy of modes under about 100 cm⁻¹ is damped by Grimme's formula. Only one conformer counts, so entropies and free energies of floppy molecules are rough. All the methods share these terms, and the spin–orbit shift.", "charges_and_bond_orders": "Intrinsic charges and spin populations come from the DFT code's own form of intrinsic atomic orbitals, and bond orders are Wiberg–Mayer indices in similar orbitals.", "spin_orbit_coupling": "Its shift is that of self-consistent two-component PBE0, in a triple-zeta basis with spin–orbit core potentials on heavy atoms. A light degenerate radical has its first-order lowering instead, and a free F, Cl or Br atom has its hydride's shift plus that lowering (an atom's from the DFT code's built-in PBE atom)."}, "check_against_measurements": "This reaction counts as unchecked, as the check had too few cases like it. On 20 measured enthalpies of splitting dimers (halides of Li, Na, K, Al, Ga, In, Sn and Fe, and Al2Me6), ωB97M-V is off by a mean of 5 kJ/mol (3.1%), and passes the marks that were set beforehand.", "check_of_the_search": "Of 139 random reactions that were searched again, with 2.5 times the effort and other random starts, 0 of 263 species and 2 of 32 saddles came out over 4 kJ/mol lower. The largest fall in a barrier was 41 kJ/mol (13%). The reaction enthalpies moved by a mean of 0.1 kJ/mol (0.04%). That leaves out 1 whose repeat hadn't ended.", "products_less_reactants": {"enthalpy_at_298_K_kJ_per_mol": {"ωB97M-V": 114.6, "PBE0-D3(BJ)": 119.5, "r²SCAN-D4": 115.5, "ωB97M(2)": 117.3, "CCSD(T)": 114.4}, "agreement": "The 5 values agree on its sign. They span 5 kJ/mol, or 5% of ωB97M-V's.", "its_parts_kJ_per_mol": {"ωB97M-V electronic energy": 120.3, "spin–orbit shift": -0.3, "PBE0-D3(BJ) zero-point energy": -3.7, "heating to 298 K": -1.6}, "PBE0-D3(BJ)_entropy_at_298_K_J_per_mol_K": 166, "ωB97M-V_Gibbs_energy_at_1_bar_kJ_per_mol": {"298 K": 65, "500 K": 28, "700 K": -9}, "D3(BJ)_dispersion's_part_of_PBE0's_value_kJ_per_mol": 27.4}, "ceilings_on_the_rate": {"method": "A rough ceiling, as no path was searched: the equilibrium constant, times the rate at which the two products would rejoin if every collision of hard spheres 5 Å across did so, and at most kT/h. A barrier to rejoining, a change of spin or the need to line up makes the real rate lower, perhaps by powers of ten. It's the forward rate alone, in the high-pressure limit, so a small molecule at a reactor's pressure can be far slower, and a surface far faster. The rates aren't checked against measurements, and an error of 10 kJ/mol changes one 8-fold at 300 °C. The methods share their entropies, whose error can be tenfold too, and isn't in the spread.", "200 °C": {"log10_of_the_rate_per_s": {"ωB97M-V": 5.6, "PBE0-D3(BJ)": 5.1, "r²SCAN-D4": 5.6, "ωB97M(2)": 5.4, "CCSD(T)": 5.7}, "spread_across_methods_in_powers_of_ten": 0.6, "in_ωB97M-V": {"set_by": "the products' parting", "ΔH_kJ_per_mol": 112, "log10_of_the_prefactor_of_exp(−ΔH/RT)_per_s": 18.0}}, "300 °C": {"log10_of_the_rate_per_s": {"ωB97M-V": 7.9, "PBE0-D3(BJ)": 7.5, "r²SCAN-D4": 7.9, "ωB97M(2)": 7.7, "CCSD(T)": 8.0}, "spread_across_methods_in_powers_of_ten": 0.5, "in_ωB97M-V": {"set_by": "the products' parting", "ΔH_kJ_per_mol": 110, "log10_of_the_prefactor_of_exp(−ΔH/RT)_per_s": 18.0}}, "400 °C": {"log10_of_the_rate_per_s": {"ωB97M-V": 9.5, "PBE0-D3(BJ)": 9.2, "r²SCAN-D4": 9.5, "ωB97M(2)": 9.3, "CCSD(T)": 9.6}, "spread_across_methods_in_powers_of_ten": 0.4, "in_ωB97M-V": {"set_by": "the products' parting", "ΔH_kJ_per_mol": 109, "log10_of_the_prefactor_of_exp(−ΔH/RT)_per_s": 18.0}}}, "species": [{"species": "[In(SH)3]2", "name": "tris(sulfanyl)indium dimer", "formula": "H6In2S6", "spin": "singlet", "starts_relaxed": {"by the learned potential": 76, "by DFT, until clearly higher": 5}, "in_PBE0-D3(BJ)": {"bonds_to_the_centre": [{"ligand": "SH", "count": 1, "binds": "bridging", "distances_Å": {"In–S": [2.583, 2.585]}, "sum_of_those_bonds'_orders": 1.15, "ligand's_intrinsic_charge_e": -0.14}, {"ligand": "SH", "count": 3, "distances_Å": {"In–S": 2.39}, "bond_order": 0.97, "relaxed_force_constant_N_per_m": 183, "ligand's_intrinsic_charge_e": -0.25}, {"ligand": "SH", "count": 1, "binds": "bridging", "distances_Å": {"In–S": [2.567, 2.6]}, "sum_of_those_bonds'_orders": 1.13, "ligand's_intrinsic_charge_e": -0.15}, {"ligand": "SH", "count": 1, "distances_Å": {"In–S": 2.403}, "bond_order": 0.93, "relaxed_force_constant_N_per_m": 169, "ligand's_intrinsic_charge_e": -0.27}], "angles_degrees": {"S–In–S": [91, 107, 108, 109, 128]}, "distance_between_the_centres_Å": 3.507, "bond_order_between_the_centres": 0.05, "centre's_charge_e": {"intrinsic": 0.67, "Bader": 1.33}, "dipole_moment_D": 1.07, "highest_filled_level_eV": -7.47, "orbital_gap_eV": 5.62, "zero_point_energy_kJ_per_mol": 148.0, "entropy_at_298_K_J_per_mol_K": 584, "strongest_harmonic_infrared_bands_[cm⁻¹,km/mol]": [[108, 21], [236, 65], [264, 37], [324, 38], [369, 80]], "atoms_Å": "In 0.000 0.000 0.000; S 0.609 -1.600 1.936; H -0.670 -1.678 2.344; S 1.707 1.669 -0.101; H 1.130 2.298 -1.139; S -2.371 0.299 0.020; H -2.589 -1.030 0.031; In 0.328 -3.486 0.194; S 0.503 -1.840 -1.767; H 1.837 -1.709 -1.658; S 2.234 -4.910 0.416; H 1.729 -5.827 -0.425; S -2.001 -4.073 0.105; H -1.939 -4.829 1.214"}}, {"species": "In(SH)3", "name": "tris(sulfanyl)indium", "formula": "H3InS3", "spin": "singlet", "starts_relaxed": {"by the learned potential": 36, "by DFT, until clearly higher": 4}, "in_PBE0-D3(BJ)": {"bonds_to_the_centre": [{"ligand": "SH", "count": 3, "distances_Å": {"In–S": 2.378}, "bond_order": 1.01, "relaxed_force_constant_N_per_m": 188, "ligand's_intrinsic_charge_e": -0.24}], "angles_degrees": {"S–In–S": [120]}, "centre's_charge_e": {"intrinsic": 0.73, "Bader": 1.28}, "dipole_moment_D": 0.01, "highest_filled_level_eV": -7.64, "orbital_gap_eV": 5.81, "zero_point_energy_kJ_per_mol": 72.1, "entropy_at_298_K_J_per_mol_K": 375, "strongest_harmonic_infrared_bands_[cm⁻¹,km/mol]": [[158, 30], [369, 94], [687, 9], [2707, 9]], "atoms_Å": "In 0.000 0.000 0.000; S 2.117 -0.547 -0.934; H 2.299 0.684 -1.439; S -0.880 2.194 -0.254; H -1.999 1.906 0.431; S -1.234 -1.643 1.196; H -0.298 -2.588 1.012"}}], "notes_on_the_results": {"remarks": ["The dimer is bridged by 2 SH."]}, "run_times": ["search over shapes, conformers and spins, with the learned potential OrbMol-v2, 2 runs (7 to 14 atoms): 59 to 240 s each on 4 vCPUs (AMD EPYC).", "PBE0-D3(BJ) relaxations and vibrations, in the DFT code (14 atoms): 1,215 s on 8 vCPUs (AMD EPYC).", "single points in four functionals, with PBE0's charges and bond orders, in the DFT code (14 atoms): 121 s on 8 vCPUs (AMD EPYC).", "PBE0-D3(BJ) relaxations and vibrations, in the DFT code (7 atoms): 331 s on 4 vCPUs (AMD EPYC).", "single points in four functionals, with PBE0's charges and bond orders, in the DFT code (7 atoms): 59 s on 4 vCPUs (AMD EPYC).", "PBE0 single points without and with spin–orbit coupling, in the DFT code (14 atoms): 24 s on 8 vCPUs (AMD EPYC).", "CCSD(T) in a triple-zeta basis, and MP2 in a quadruple-zeta one, in the DFT code (14 atoms): 327 s on 32 vCPUs (AMD EPYC).", "PBE0 single points without and with spin–orbit coupling, in the DFT code (7 atoms): 7 s on 4 vCPUs (AMD EPYC).", "CCSD(T) in a triple-zeta basis, and MP2 in a quadruple-zeta one, in the DFT code (7 atoms): 31 s on 8 vCPUs (AMD EPYC)."]}